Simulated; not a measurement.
{"formula": "Gd3SbO7", "space_group": "Cmcm", "property": "lattice thermal conductivity", "of": {"temperature_K": 600}, "method": {"name": "the phonons' Boltzmann equation with three-phonon, four-phonon and isotope scattering but none by spins, and wave-like tunnelling between branches, on forces from r²SCAN", "program": "The DFT code, phono3py 4.13 and FourPhonon 1.3, with our own scripts for the force constants", "known_error": "In our tests near 300 K, some in PBEsol, crystals that were too anharmonic for this method or had imaginary modes came out at 0.3 to 4 times the measured value."}, "notes": ["The crystal is taken as perfectly ordered, and any mixing of its elements on one kind of site, as in a solid solution, would usually lower the conductivity, and greatly if their masses differ widely.", "An element's sites are numbered in the order in which the structure lists them.", "Wavevectors q are in the reciprocal axes of the conventional cell. After ≡ comes the shortest equivalent one.", "The values leave out spin–orbit coupling.", "The remaining notes are on the crystal's structure and ground state.", "The gap in r²SCAN is typically 20 to 30% too narrow, by our tests.", "r²SCAN can choose the wrong magnetic order, or give one to a crystal that really has none."], "caution": "Some of these results are doubtful; see the notes after them.", "structure": {"cell": {"a": 7.505, "b": 10.64, "c": 7.556}, "sites": [["Gd", "4a", 0, 0, 0], ["Gd", "8g", 0.2343, 0.2659, 0.25], ["Sb", "4b", 0, 0.5, 0], ["O", "4c", 0, 0.1364, 0.25], ["O", "4c", 0, 0.4351, 0.25], ["O", "4c", 0, 0.8706, 0.25], ["O", "16h", 0.1939, 0.3765, 0.5296]], "relaxed_in": "r²SCAN", "starting_structure": "a calculated one from the Materials Project"}, "values": {"conductivity_W_per_m_K": null}, "ground_state": {"method": "r²SCAN", "program": "dft", "energy_above_hull_meV_per_atom": 0, "magnetic_order": "antiferromagnetic", "kind_of_order_is_decided_in_this_method": false}, "notes_on_the_results": {"notes": ["The conductivity isn't settled, since at 600 K the calculated widths of its phonons are on average 15.7% of their frequencies, counting none as over 100%, and we trust this perturbation theory only up to 8%. Without four-phonon scattering, whose calculated rates are unsure once they are so high, the mean width would be 9.8%. The fitted force constants give no imaginary phonon.", "The solution itself came to 1.28 W/(m K), as a mean over directions. That and the figures below may be far off, and count as no values. In our tests, crystals that were too anharmonic mostly came out at 0.4 to 0.9 times their measured conductivities, but CuI at 4 times. The force constants were fitted to the forces in 64 randomly displaced supercells, with Born charges found by perturbation theory with PBEsol, on the crystal as relaxed in that.", "By direction, the solution came to 1.18 W/(m K) along a, 1.05 along b and 1.61 along c.", "The forces are those of the antiferromagnetic state that was calculated, at 0 K. Its spins then have less symmetry than the crystal, so the fit averages the force constants over their domains, and misses the harmonic forces by 0.2%. Heat that the spins carry is left out, and so is their scattering of phonons. That scattering would lower the lattice's part, above all where the spins are disordered. In our test at 300 K, MnF₂, MnO and MnTe, and NiO and Fe₂O₃ with a U, came out at 0.7 to 1.4 times their measured conductivities, but Cr₂O₃ at 3.4 times.", "The heat capacity is 2.83 MJ/(m³ K). In displacements as large as classical thermal motion's, the cubic forces are 20% of the harmonic ones. The strongest bonds set that figure, which says little of a loosely held atom. Over all the modes, most of which carry little heat, the phonons' widths are on average 15.7% of their frequencies, and would be 9.8% without four-phonon scattering. Four-phonon collisions make 29% of the scattering of those that carry the heat.", "Half of the heat is carried by phonons below 88 cm⁻¹, and nine tenths below 577, in a spectrum that reaches 769. Half is carried by free paths of over 1.4 nm, in modes that hold 1.5% of the heat capacity. Half is carried by phonons that are faster than 2.8 km/s, and half by those that live longer than 0.57 ps. These medians follow whichever modes still carry the heat, so more scattering can raise them.", "By frequency, in steps of 100 cm⁻¹ from zero, the shares of the heat are 51, 16, 8, 8, 4, 3 and 8%, with 1% above 700. By branch, counted from the lowest at each wavevector, the first 6 carry 4, 16, 7, 3, 18 and 1%, and the other 60 together 49%.", "These are the 8 modes with the largest shares of the heat on this mesh of 250 wavevectors, each with its number of equivalent wavevectors, its frequency, speed and lifetime, and their joint share: branch 5 at q = (0, 0, 1/5), ×2, 53 cm⁻¹, 5.8 km/s, 9.0 ps, 10.7%; branch 2 at q = (1/5, 0, 0), ×2, 30 cm⁻¹, 3.1 km/s, 25 ps, 8.7%; branch 5 at q = (0, 1/5, 1/5), ×4, 66 cm⁻¹, 5.7 km/s, 2.3 ps, 4.1%; branch 3 at q = (0, 1/5, 0), ×2, 38 cm⁻¹, 5.9 km/s, 2.3 ps, 1.8%; branch 1 at q = (1/5, 0, 0), ×2, 29 cm⁻¹, 3.2 km/s, 4.7 ps, 1.7%; branch 2 at q = (1/5, 1/5, 1/5), ×8, 45 cm⁻¹, 2.9 km/s, 2.0 ps, 1.7%; branch 2 at q = (1/5, 1/5, 0), ×4, 37 cm⁻¹, 3.1 km/s, 2.9 ps, 1.6%; branch 5 at q = (0, 2/5, 0), ×2, 73 cm⁻¹, 5.3 km/s, 2.5 ps, 1.5%. The modes nearest Γ also stand for the longer waves that the mesh misses, so their shares, and those of the lowest frequencies, depend on the mesh. The four-phonon rates are sampled at random, so the lifetime and share of a mode that is scattered mostly that way can be far off.", "It would be 52% higher without four-phonon scattering, the same with one isotope of each element, and the same by relaxation times. Tunnelling between modes gives 50% of it, or 0.64 W/(m K), which is left out of the shares of the heat above. Our own correction for the longest sound waves, which phono3py's mesh samples poorly, gives 8% of the conductivity. In grains of 100 nm, whose walls scatter every phonon, it is 1.20 W/(m K), or 94% as much. That includes 0.64 W/(m K) of tunnelling, which was calculated again with the walls' scattering added to the modes' widths. Of the heat in those grains, tunnelling aside, half is carried below 126 cm⁻¹ and nine tenths below 601, and the lowest three branches carry 24%. With tunnelling, the conductivity within such a grain is 1.08 W/(m K) along a, 1.03 along b and 1.49 along c. Tunnelling isn't calculated again for the mean values without four-phonon scattering and with one isotope of each element, but is held at 0.64 W/(m K).", "By the fitted force constants, the lowest optical mode at Γ is 39 cm⁻¹, moving the atoms mostly along a, with 95% of its kinetic energy on Gd (86% on Gd1); and the lowest mode of the waves that double the cell, at the zone-boundary point q = (1, 0, 0) ≡ (0, 1, 0), is 33 cm⁻¹, moving the atoms mostly along a, with 95% of its kinetic energy on Gd (90% on Gd1). Under 40 cm⁻¹ the fit can be off by tens of cm⁻¹, and can hide a weak instability. A mode can be low because its atoms are heavy, so these shares needn't show which atom is held most loosely.", "At 600 K its phonons are strongly damped. Heat then also shifts their frequencies, which is left out, and can change the value by a third or more.", "A separate calculation of its harmonic spectrum, by frozen waves, found no imaginary mode at its own wavevectors.", "The remaining notes are on the crystal's structure and ground state.", "The magnetic order is undecided, since the lowest states are too close to rank with confidence."]}, "run_times": {"this_property": ["Drawing of randomly displaced supercells: 3 s on 4 vCPUs (AMD EPYC).", "r²SCAN single point, 20 runs (spin-polarised): from 22 s (66 atoms, 4 k-points) to 2.9 min (110 atoms, 4 k-points) on 16 vCPUs, summing to 16 min.", "r²SCAN single point, 2 runs (2×2×2 k-mesh, spin-polarised): 3 s (66 atoms) and 4 s (88 atoms) on one H100 GPU.", "r²SCAN single point, 46 runs (spin-polarised): from 39 s (66 atoms, 4 k-points) to 11 min (110 atoms, 2×2×2 k-mesh) on 4 vCPUs, summing to 2.2 h.", "PBEsol single point, 2 runs (22 atoms, spin-polarised): 24 s (36 k-points) and 78 s (128 k-points) on 4 vCPUs (Intel Xeon 6975P-C).", "PBEsol relaxation (22 atoms, 36 k-points, spin-polarised, 6 steps): 36 s on 4 vCPUs (AMD EPYC 9R45).", "PBEsol single point with band energies (22 atoms, 128 k-points, bands at 74 k-points, spin-polarised): 5 s on one H100 GPU.", "PBEsol single point with band energies (22 atoms, 128 k-points, bands at 10 k-points, spin-polarised): 94 s on 4 vCPUs (Intel Xeon 6975P-C).", "PBEsol DFPT permittivity and Born charges with their ground state (22 atoms, 60 k-points, 160-point k-mesh for the field's response in a reduced basis, spin-polarised): 3.2 min on one H100 GPU.", "phono3py and FourPhonon, phonon Boltzmann transport with three-phonon scattering and randomly sampled four-phonon processes, after a fit of force constants to given forces (22 atoms, 250 three-phonon q-points): 5.5 min on 16 vCPUs (AMD EPYC).", "Together these used 15 vCPU-hours and 3.4 min of an H100."]}}